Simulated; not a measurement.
{"formula": "NiCuZn2", "space_group": "Cmmm", "property": "relaxed structure and formation energy", "method": {"name": "r²SCAN", "program": "dft", "known_error": "On alloys and other crystals with few anions or none in our tests, it missed measured formation enthalpies by 0.05 eV per atom and volumes by 1.5% on average. Its competing phases and elements may have used any of our builds. Put on one zero, their energies agreed within 0.13 meV per atom in nine of ten, but about one magnetic run in fifty ended in another state."}, "notes": ["A learned potential took the relaxation's first steps, and DFT finished it. No distortion of lower symmetry was looked for, except any that an order of spins or orbitals brings, so the crystal may be unstable against one.", "The hull is built from a list of measured and predicted phases of these elements, in the same method. Most of those were relaxed by a learned potential and then loosely by DFT, which in a few left the potential's cell as it was.", "In our tests the cohesive energies of 22 transition metals missed by 0.4 eV per atom on average, and a compound carries its elements' errors in proportion.", "The states at the Fermi level are averaged over about 0.1 eV.", "The formation energy is relative to ferromagnetic fcc Ni, fcc Cu and hcp Zn."], "values": {"formation_energy_eV_per_atom": -0.17, "energy_above_hull_meV_per_atom": 12, "cohesive_energy_eV_per_atom": 3.04, "band_gap_eV": 0.0, "states_at_fermi_level_per_eV_per_atom": 0.42, "unenhanced_sommerfeld_coefficient_mJ_per_K2_per_mol_of_atoms": 0.98, "density_g_per_cm3": 8.76, "volume_Å3_per_atom": 12.0, "magnetic_order": "none", "dimensions_of_bonding": 3, "is_polar": false, "nearest_neighbours_Å": {"Cu–Zn": 2.52, "Ni–Zn": 2.52}, "neighbours": {"Ni": "8 Zn at 2.52 Å, 2 Ni at 2.70 Å and 2 Cu at 2.71 Å [cuboctahedron]", "Cu": "8 Zn at 2.52 Å, 2 Cu at 2.70 Å and 2 Ni at 2.71 Å [cuboctahedron]", "Zn": "4 Ni at 2.52 Å, 4 Cu at 2.52 Å and 4 Zn (2 at 2.70 and 2 at 2.71 Å) [cuboctahedron]"}, "lowest_mixture_of_other_formulas": [{"formula": "NiZn", "space_group": "P4/mmm", "share_of_atoms": 0.5, "formation_energy_eV_per_atom": -0.254, "structure_is_from": "the Materials Project"}, {"formula": "Cu5Zn8", "space_group": "I-43m", "share_of_atoms": 0.342, "formation_energy_eV_per_atom": -0.126, "structure_is_from": "the Materials Project"}, {"formula": "Cu3Zn", "space_group": "Pm-3m", "share_of_atoms": 0.158, "formation_energy_eV_per_atom": -0.076, "structure_is_by_analogy": true}], "energy_above_that_mixture_meV_per_atom": 12}, "structure": {"cell": {"a": 5.411, "b": 6.558, "c": 2.704}, "sites": [["Ni", "2a", 0, 0, 0], ["Cu", "2b", 0.5, 0, 0], ["Zn", "4f", 0.25, 0.25, 0.5]], "relaxed_in": "r²SCAN", "before_relaxation": {"source": "a calculated one from the Alexandria database", "space_group": "Cmmm", "cell": {"a": 5.352, "b": 7.017, "c": 2.676}, "sites": [["Ni", "2a", 0, 0, 0], ["Cu", "2b", 0.5, 0, 0], ["Zn", "4f", 0.25, 0.25, 0.5]]}}, "notes_on_the_results": {"notes": ["Another structure of this formula, one from the Materials Project in space group P4/mmm, lies 2 meV per atom below the crystal, which counts as a tie, and has nearly the same volume.", "No lower state came from starting with parallel or opposed spins."]}, "run_times": {"relaxation_and_ground_state": ["The learned potential PET-OMat, first guess at the structure, which DFT may not use (4 atoms): 12 s on 4 vCPUs (AMD EPYC).", "r²SCAN single point, 12 runs: from 8 s (4 atoms, 640 k-points, light settings) to 29 s (8 atoms, 320 k-points, spin-polarised, light settings) on 4 vCPUs (Intel Xeon), summing to 3.1 min.", "r²SCAN relaxation (4 atoms, 792 k-points, 7 steps): 20 s on 4 vCPUs (Intel Xeon).", "r²SCAN relaxation (4 atoms, 4,394 k-points, 8 steps): 32 s on 16 vCPUs (Intel Xeon).", "r²SCAN single point with band energies (4 atoms, 864 k-points, bands at 659 k-points): 25 s on 4 vCPUs (Intel Xeon).", "Together these used 25 vCPU-minutes."]}}